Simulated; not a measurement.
{"formula": "CdGa4As4S", "space_group": "R3m", "property": "Seebeck coefficient against doping and temperature", "of": {"carriers": "holes"}, "method": {"name": "Boltzmann equation at a constant relaxation time, on r²SCAN's bands with spin–orbit coupling", "program": "The DFT code and BoltzTraP2 26.3.1", "known_error": "In our tests on 18 doped crystals with gaps under 1 eV in r²SCAN, it missed 76 measured coefficients by 24 μV/K in the median, and nine in ten by under 100. Our checks add no k-points between the lines that a note describes, so a value can occasionally be off by several times what they show, above all where many bands cross near an edge, as in a supercell."}, "notes": ["Each mass is that of one parabolic band with as many holes and the same conductivity or Seebeck coefficient.", "While one sign of carrier conducts, the coefficient depends on how the relaxation time changes with energy, and not on its length. The second set of values has scattering in proportion to the density of states, which in doped crystals missed measurements by more, nearly always falling short, and sometimes had the wrong sign.", "Doping only moves the Fermi level in the static crystal's bands, which is crude at 10²¹ per cm³. Phonon drag and polarons are left out, and whether the crystal can be so doped or so heated isn't calculated."], "caution": "Some of these results are doubtful; see the notes after them.", "values": {"net_doping_per_cm3": [1e+18, 1e+19, 1e+20, 1e+21], "seebeck_coefficient_microvolt_per_K": {"300 K": [360, 177, 76, 36], "600 K": [485, 294, 147, 68], "900 K": [498, 376, 206, 96]}, "seebeck_coefficient_with_scattering_by_density_of_states_microvolt_per_K": {"300 K": [292, 110, 23, 9], "600 K": [397, 208, 68, 16], "900 K": [-147, 263, 113, 30]}, "seebeck_coefficient_by_axis_microvolt_per_K": {"a": {"300 K": [360, 176, 75, 30], "600 K": [483, 292, 144, 58], "900 K": [510, 370, 199, 88]}, "c": {"300 K": [370, 210, 120, null], "600 K": [585, 400, 249, 122], "900 K": [258, 524, 347, 145]}}, "conductivity_over_relaxation_time_1e18_per_ohm_m_s": {"300 K": [0.083, 0.71, 3.8, 30], "600 K": [0.051, 0.49, 3.8, 30], "900 K": [0.044, 0.4, 3.6, 29]}, "conductivity_over_relaxation_time_by_axis_1e18_per_ohm_m_s": {"a": {"300 K": [0.12, 1.1, 5.6, 38], "600 K": [0.075, 0.72, 5.5, 38], "900 K": [0.062, 0.58, 5.1, 37]}, "c": {"300 K": [0.003, 0.025, 0.26, null], "600 K": [0.0029, 0.029, 0.33, 13], "900 K": [0.0065, 0.044, 0.51, 13]}}, "undoped_seebeck_coefficient_microvolt_per_K": {"600 K": -513, "900 K": -363}, "undoped_seebeck_coefficient_with_scattering_by_density_of_states_microvolt_per_K": {"600 K": -645, "900 K": -426}, "undoped_seebeck_coefficient_by_axis_microvolt_per_K": {"a": {"600 K": -447, "900 K": -323}, "c": {"600 K": -704, "900 K": -481}}, "undoped_conductivity_over_relaxation_time_1e18_per_ohm_m_s": {"600 K": 0.0014, "900 K": 0.032}, "undoped_conductivity_over_relaxation_time_by_axis_1e18_per_ohm_m_s": {"a": {"600 K": 0.0016, "900 K": 0.035}, "c": {"600 K": 0.0011, "900 K": 0.024}}, "undoped_carriers_of_each_sign_per_cm3": {"600 K": 3400000000000000.0, "900 K": 8.9e+16}, "fermi_level_below_the_valence_band_top_eV": {"300 K": [-0.05, 0.02, 0.13, 0.44], "600 K": [-0.17, -0.05, 0.11, 0.43], "900 K": [-0.32, -0.14, 0.07, 0.41]}, "conductivity_mass_in_electron_masses": {"300 K": [0.34, 0.4, 0.74, 0.96], "600 K": [0.55, 0.58, 0.75, 0.95], "900 K": [0.69, 0.7, 0.79, 0.96]}, "seebeck_mass_in_electron_masses": {"300 K": [0.35, 0.36, 0.56, 1.2], "600 K": [0.47, 0.48, 0.64, 1.2], "900 K": [0.61, 0.62, 0.73, 1.1]}, "highest_power_factor_over_relaxation_time_1e10_W_per_m_K2_s": {"300 K": 3.9, "600 K": 14, "900 K": 27}, "doping_at_that_power_factor_per_cm3": {"300 K": 1e+21, "600 K": 1e+21, "900 K": 1e+21}, "seebeck_coefficient_at_that_power_factor_microvolt_per_K": {"300 K": 36, "600 K": 68, "900 K": 96}, "with_a_coefficient_of_at_least_100_microvolt_per_K": {"highest_power_factor_over_relaxation_time_1e10_W_per_m_K2_s": {"300 K": 2.2, "600 K": 10, "900 K": 26}, "doping_at_that_power_factor_per_cm3": {"300 K": 1e+19, "600 K": 3e+20, "900 K": 9e+20}, "seebeck_coefficient_at_that_power_factor_microvolt_per_K": {"300 K": 166, "600 K": 101, "900 K": 100}}, "gap_of_these_bands_eV": 0.77}, "structure": {"cell": {"a": 4.02, "c": 49.762}, "sites": [["Cd", "3a", 0, 0, 0], ["Ga", "3a", 0, 0, 0.1997], ["Ga", "3a", 0, 0, 0.4016], ["Ga", "3a", 0, 0, 0.5984], ["Ga", "3a", 0, 0, 0.8006], ["As", "3a", 0, 0, 0.0521], ["As", "3a", 0, 0, 0.2492], ["As", "3a", 0, 0, 0.4512], ["As", "3a", 0, 0, 0.8502], ["S", "3a", 0, 0, 0.6447]], "relaxed_in": "r²SCAN", "starting_structure": "a calculated one from the Materials Project"}, "ground_state": {"method": "r²SCAN", "program": "dft", "energy_above_hull_meV_per_atom": 7, "magnetic_order": "none"}, "notes_on_the_results": {"notes": ["The undoped crystal's own electrons and holes change the coefficient by 10 μV/K or more up to 10¹⁸ per cm³ at 900 K, and the second set's often at heavier doping and lower temperature too. Those values hang on the gap, and on giving electrons and holes the same relaxation time. r²SCAN usually makes a gap too narrow. HSE06 gives these bands a gap of 1.17 eV.", "The bands have a gap of 0.77 eV, against a gap of 0.87 eV without spin–orbit coupling.", "The sums count the calculated bands' states within 1.2 eV of the band edges, with BoltzTraP2's limit on the Fermi function's argument (fd._FD_XMAX) set to 60. For the second set, our script finds the mean squared velocity at each energy in bins of 0.005 meV, on up to eight randomly shifted k-meshes.", "BoltzTraP2 interpolated the bands from 470 k-points that symmetry leaves distinct, and misses further points near the edges by about 1 meV. The crystal's lattice planes lie up to 16.6 Å apart, so each k-point near a band edge was put on a line of 16 across the zone, at right angles to those planes. As a check, the sums were repeated with lines of half as many, and with a Fourier series that is smoother from one line to the next, each time with other random shifts. That changes the given tables of Seebeck coefficients and conductivities by 5% or less, with a coefficient's size taken as at least 86 μV/K and at most 500. Any that it changes by over 5%, or doesn't give, is null, as is an axis's coefficient wherever its conductivity is. So is any mass or power factor that rests on one, or itself changes by over 10%, or whose best doping isn't settled.", "The undoped values hang on the gap, and the coefficient above all on the assumption that electrons and holes have the same relaxation time. At 600 and 900 K they hold only for a perfect crystal, since a real one's defects can outnumber so few carriers. At 300 K so few carriers cross the gap that they aren't given.", "The values without an axis are for grains of all orientations side by side. It can conduct under 5% as well along c as it does at best, so the coefficient there is of little use, and a few carriers of the other sign can set it.", "The highest power factor is sought among the dopings of 10¹⁷ to 10²¹ per cm³ that give the coefficient the carriers' own sign, and leave the Fermi level within 0.5 eV of the gap. At 300, 600 and 900 K it is still rising at one of those limits. At 300, 600 and 900 K its coefficient is under 100 μV/K in size, so the carriers' own conduction of heat would leave a poor thermoelectric.", "The remaining notes are on the crystal's structure and ground state.", "At its size, the gap in r²SCAN is typically 20 to 40% too narrow, by our tests, and can be under half the real one."]}, "run_times": {"this_property": ["r²SCAN+SOC single point with band energies, 6 runs (10 atoms, 100 k-points): from 17 s (bands at 12 k-points) to 2.6 min (bands at 196 k-points) on 16 vCPUs, summing to 6.7 min.", "BoltzTraP2, band interpolation and Boltzmann transport, 3 runs (10 atoms, 24 bands): from 46 s to 48 s (both of those: 470 irreducible k-points) on 4 vCPUs (Intel Xeon), summing to 2.4 min.", "Together these used 2.0 vCPU-hours."]}}